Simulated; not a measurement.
{"formula": "Na2BO2(OH)", "space_group": "Pnma", "property": "elastic stiffness", "method": {"name": "r²SCAN, from the stresses under strains of about 1% with the atoms relaxed, at 0 K", "program": "dft", "known_error": "In our tests of r²SCAN on semiconductors and insulators without moments, the bulk modulus was typically 6% from the measured one (167 crystals), and the shear modulus 4%, mostly too high (57)."}, "notes": ["The constants are the independent ones, in Voigt's notation, with x along a and y in the plane of a and b.", "The first three moduli are a polycrystal's, as Hill's means of Reuss's and Voigt's bounds, and they give the sound speeds and the Debye temperature. The hydrostatic bulk modulus is a single crystal's, in the limit of zero pressure. The minimum conductivity is Cahill's estimate of what vibrations alone would carry in the same solid fully disordered, at high temperature, and isn't the crystal's.", "An elastically stable crystal can still have unstable vibrations.", "The remaining notes are on the crystal's structure and ground state.", "The gap in r²SCAN is typically 20 to 30% too narrow, by our tests."], "caution": "Some of these results are doubtful; see the notes after them.", "values": {"bulk_modulus_GPa": 52.7, "shear_modulus_GPa": 15.2, "young_modulus_GPa": 41.7, "poisson_ratio": 0.37, "elastically_stable": true, "elastic_constants_GPa": {"C11": 149, "C12": 22.4, "C13": 26.4, "C22": 74.5, "C23": 24.3, "C33": 124, "C44": 1.0, "C55": 24.7, "C66": 13.4}, "density_g_per_cm3": 2.41, "hydrostatic_bulk_modulus_GPa": 50.5, "bulk_modulus_bounds_GPa": [50.5, 54.8], "shear_modulus_bounds_GPa": [4.4, 26.1], "universal_anisotropy_index": 25, "bulk_over_shear_modulus": 3.45, "young_moduli_along_x_y_z_GPa": [139, 67.7, 114], "linear_compressibilities_along_x_y_z_per_TPa": [4.24, 10.5, 5.1], "longitudinal_sound_speed_km_per_s": 5.5, "transverse_sound_speed_km_per_s": 2.52, "mean_sound_speed_km_per_s": 2.84, "debye_temperature_K": 386, "minimum_lattice_thermal_conductivity_W_per_m_K": 1.2}, "structure": {"cell": {"a": 8.583, "b": 3.459, "c": 9.826}, "sites": [["Na", "4c", 0.0704, 0.25, 0.1038], ["Na", "4c", 0.1732, 0.25, 0.4457], ["H", "4c", 0.4018, 0.25, 0.7713], ["B", "4c", 0.1366, 0.25, 0.7403], ["O", "4c", 0.1286, 0.25, 0.8782], ["O", "4c", 0.2698, 0.25, 0.6664], ["O", "4c", 0.4943, 0.25, 0.8373]], "relaxed_in": "r²SCAN", "starting_structure": "a measured one from the Crystallography Open Database"}, "ground_state": {"method": "r²SCAN", "program": "dft", "energy_above_hull_meV_per_atom": 0, "magnetic_order": "none"}, "notes_on_the_results": {"notes": ["The crystal is so anisotropic that its polycrystal's shear modulus, and what follows from that, is only a rough guide. The stiffness against the strain ε₄ is so near zero that a small error could make the crystal unstable.", "With so soft a strain, the shear modulus, and all that follows from that, is rough."]}, "run_times": {"this_property": ["r²SCAN relaxation in a fixed cell for the elastic constants, 5 runs (28 atoms, 72 k-points): from 11 s (5 steps) to 17 s (6 steps) on 16 vCPUs (AMD EPYC), summing to 67 s.", "r²SCAN relaxation in a fixed cell for the elastic constants (28 atoms, 72 k-points, 5 steps): 4 s on one H100 GPU.", "r²SCAN relaxation in a fixed cell for the elastic constants (28 atoms, 72 k-points, 2 steps): 16 s on 4 vCPUs (Intel Xeon 6975P-C).", "Together these used 19 vCPU-minutes and 4 s of an H100."]}}